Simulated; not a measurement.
{"formula": "Ti6Sn2C", "space_group": "P-3m1", "property": "relaxed structure and formation energy", "method": {"name": "r²SCAN", "program": "dft", "known_error": "On alloys and other crystals with few anions or none in our tests, it missed measured formation enthalpies by 0.05 eV per atom and volumes by 1.5% on average. Its competing phases and elements may have used one too. Put on one zero, their energies agreed within 0.13 meV per atom in nine of ten, but about one magnetic run in fifty ended in another state."}, "notes": ["A learned potential took the relaxation's first steps, and DFT finished it. No distortion of lower symmetry was looked for, except any that an order of spins or orbitals brings, so the crystal may be unstable against one.", "The values with spin–orbit coupling rest on a further run, with no atom moved and the spins started along c. All the others leave it out.", "The hull is built from a list of measured and predicted phases of these elements, in the same method. Most of those were relaxed by a learned potential and then loosely by DFT, which in a few left the potential's cell as it was.", "In our tests the cohesive energies of 22 transition metals missed by 0.4 eV per atom on average, and a compound carries its elements' errors in proportion.", "r²SCAN puts grey tin, the reference for Sn, about 0.1 eV per atom too far below white tin, the metal (against the real difference in Mehl et al., arXiv:2010.07168). So a metal's formation energy can be about 0.1 eV too high for each Sn atom, as our fit to measured intermetallics also finds, with a wide scatter. That changes its energy above the hull only where elemental Sn is a competing phase."], "caution": "Some of these results are doubtful; see the notes after them.", "values": {"formation_energy_eV_per_atom": -0.54, "energy_above_hull_meV_per_atom": 7, "cohesive_energy_eV_per_atom": 5.23, "band_gap_eV": 0.0, "states_at_fermi_level_per_eV_per_atom": 0.57, "unenhanced_sommerfeld_coefficient_mJ_per_K2_per_mol_of_atoms": 1.35, "density_g_per_cm3": 6.01, "volume_Å3_per_atom": 16.46, "magnetic_order": "antiferromagnetic", "kind_of_order_is_decided_in_this_method": false, "net_moment_μB_per_formula_unit": 0.0, "formation_energy_with_spin_orbit_eV_per_atom": -0.54, "band_gap_with_spin_orbit_eV": 0.0, "states_at_fermi_level_with_spin_orbit_per_eV_per_atom": 0.57, "dimensions_of_bonding": 3, "is_polar": false, "nearest_neighbours_Å": {"Ti–C": 2.1, "Ti–Sn": 2.96}, "neighbours": {"Ti": "1 C at 2.10 Å, 8 Ti at 2.92 to 3.01 Å and 4 Sn (2 at 2.96, 1 at 2.98 and 1 at 2.99 Å)", "Sn": "12 Ti (6 at 2.96, 3 at 2.98 and 3 at 2.99 Å) [anticuboctahedron]", "C": "6 Ti at 2.10 Å [CTi₆ octahedron]"}, "lowest_mixture_of_other_formulas": [{"formula": "Ti3SnC", "space_group": "Cmcm", "share_of_atoms": 0.556, "formation_energy_eV_per_atom": -0.708, "structure_is_from": "Alexandria"}, {"formula": "Ti3Sn", "space_group": "Pm-3n", "share_of_atoms": 0.444, "formation_energy_eV_per_atom": -0.344, "structure_is_by_analogy": true}], "energy_above_that_mixture_meV_per_atom": 7}, "structure": {"cell": {"a": 5.928, "c": 4.868}, "sites": [["Ti", "6i", 0.1647, 0.8353, 0.2561], ["Sn", "2d", "1/3", "2/3", 0.7549], ["C", "1a", 0, 0, 0]], "relaxed_in": "r²SCAN", "before_relaxation": {"source": "a guess, made by putting other elements into another crystal's structure, and relaxing or resizing it with learned potentials", "space_group": "P-3m1", "cell": {"a": 5.955, "c": 4.826}, "sites": [["Ti", "6i", 0.1628, 0.8372, 0.2544], ["Sn", "2d", "1/3", "2/3", 0.749], ["C", "1a", 0, 0, 0]]}}, "notes_on_the_results": {"notes": ["The states at the Fermi level are averaged over about 0.1 eV. Its bands overlap so little that this average may be what gives it most of them, so they and the Sommerfeld coefficient are only rough.", "The formation energy is relative to ω-Ti (lower in r²SCAN than its usual form), grey Sn and graphite.", "Learned potentials relaxed some other structures of this formula and put them higher, and DFT didn't calculate them, so one may still be lower. The nearest is in space group Fm-3m, and is estimated to lie about 25 meV per atom higher.", "The relaxed crystal is itself among the listed phases, one built by analogy with a form of Ti₆Sn₂N.", "The magnetic order is undecided, since the lowest states are too close to rank with confidence. DFT often gives a metal weak moments that the real one lacks, so this one's may not be real.", "Any gap is under 0.05 eV, as the valence and conduction bands touch or nearly do.", "With spin–orbit coupling it has no gap, as the last band that the electrons could fill and the next overlap by at least 0.02 eV. Without it there is none, as they overlap by at least 0.02 eV. The two overlaps come from different k-points, so a change in them needn't all be the coupling's. With so many states at the Fermi level, that doesn't mean that it is near a gap."]}, "run_times": {"relaxation_and_ground_state": ["The learned potential PET-MAD, first guess at the structure, which DFT may not use (9 atoms): 12 s on 4 vCPUs (AMD EPYC).", "r²SCAN single point, 5 runs (9 atoms): from 8 s (243 k-points, light settings) to 17 s (288 k-points, spin-polarised, light settings) on 4 vCPUs (AMD EPYC), summing to 68 s.", "r²SCAN single point, 10 runs (spin-polarised): from 10 s (18 atoms, 144 k-points, light settings) to 36 s (9 atoms, 243 k-points, light settings) on 16 vCPUs (AMD EPYC), summing to 3.3 min.", "r²SCAN relaxation, 2 runs (9 atoms, 384 k-points, spin-polarised, 5 steps): 13 to 24 s each on 16 vCPUs (AMD EPYC).", "r²SCAN single point with band energies (9 atoms, 750 k-points, bands at 214 k-points, spin-polarised): 40 s on 16 vCPUs (AMD EPYC).", "r²SCAN single point with density of states (9 atoms, 150 k-points, 1,200-point k-mesh for the density of states, spin-polarised): 28 s on 16 vCPUs (AMD EPYC).", "r²SCAN+SOC single point with density of states (9 atoms, 150 k-points, 1,200-point k-mesh for the density of states): 2.7 min on 16 vCPUs (AMD EPYC).", "r²SCAN+SOC single point with band energies (9 atoms, 150 k-points, bands at 12 k-points): 65 s on 16 vCPUs (AMD EPYC).", "Together these used 2.5 vCPU-hours."]}}